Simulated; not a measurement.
{"formula": "LiTlNpS3", "space_group": "Cmcm", "property": "magnetic ordering temperature, exchange couplings and magnons", "method": {"name": "r²SCAN linear response, with a classical Monte Carlo", "program": "The DFT code and UppASD 6.0.2", "known_error": "Our tests had too few crystals with such spins to give its error."}, "notes": ["These values belong to the calculated collinear order, which may well not be the real one, and another order would have others.", "The spins are turned slightly, with all the electrons free to relax, and the energy is mapped on E = −Σ J e·e over pairs of unit vectors, so a positive J favours parallel spins.", "The response is on a k-mesh of 48 points, with 252 empty bands and a smearing of 0.05 eV.", "The Curie–Weiss temperature is much rougher than an ordering temperature, and can have the wrong sign where couplings compete.", "With the same couplings, quantum spins S would have mean-field and Curie–Weiss temperatures (S + 1)/S times as large as these classical ones.", "The remaining notes are on the crystal's structure and ground state.", "A partly filled 5f shell has several states in r²SCAN, and a calculation can end in one that is up to 0.1 eV per atom above the lowest, with another gap and another ranking of the magnetic orders.", "The ground state's moments on neptunium are the spins alone, without the orbital moments that spin–orbit coupling brings. The real moments on neptunium, and their order, may be quite different, or they may vanish.", "r²SCAN puts the filled 5f levels of neptunium too high and the empty ones too low, so the real gap may be much wider than r²SCAN's.", "The ground state's two gaps alone don't show whether spin–orbit coupling has inverted the bands.", "r²SCAN can choose the wrong magnetic order, or give one to a crystal that really has none."], "caution": "Some of these results are doubtful; see the notes after them.", "structure": {"cell": {"a": 4.066, "b": 13.669, "c": 10.596}, "sites": [["Li", "4c", 0, 0.451, 0.25], ["Tl", "4c", 0, 0.7278, 0.25], ["Np", "4a", 0, 0, 0], ["S", "4c", 0, 0.05, 0.25], ["S", "8f", 0, 0.3754, 0.047]], "relaxed_in": "r²SCAN", "starting_structure": "a calculated one from the Open Quantum Materials Database"}, "values": {"neel_temperature_K": null}, "ground_state": {"method": "r²SCAN", "program": "dft", "energy_above_hull_meV_per_atom": 3, "magnetic_order": "antiferromagnetic"}, "notes_on_the_results": {"notes": ["Because of the f moments of Np, none of the figures below is given as a value.", "In this calculation it is an insulator. Its spins are Np 3.00 μB, with what they induce around them. Spin–orbit coupling is left out, and the functional describes the f moments of Np badly, so what follows may be far from the truth.", "The chief couplings in meV, each with the first atom's number of such neighbours and how their spins lie: Np–Np +5.11 (2 at 4.07 Å, parallel), +0.50 (2 at 5.30 Å, parallel), +0.16 (4 at 6.68 Å, parallel), −0.34 (2 at 8.13 Å, parallel), +0.10 (4 at 9.16 Å, opposed).", "All of one atom's couplings add up to: Np +11.0 meV. In such a sum each counts as positive where it favours this order. The model fades them out between 7 and 14 Å, and each sum is of the faded ones, though the chief couplings are given whole. In the model, parallel spins lie 0.18 meV per spin below this order, with the structure held.", "Cooled in UppASD, the model ends in another collinear order, 0.18 meV per spin below this order. That gain is 3.2% of the cooled state's energy. In that state the Np–Np pairs at 7.13 Å that are opposed in this order have a mean cosine of +1.00, and the Np–Np pairs at 9.16 Å that are opposed in this order have a mean cosine of +1.00.", "In a classical Monte Carlo (UppASD) the cooled state orders at 17 K, against 44 K in mean field. That state isn't the collinear order that was calculated. In one direction its order has next to no stiffness, since its layers or chains are hardly coupled or since couplings cancel, and a lone layer or chain of such spins never quite orders. So the Monte Carlo's figure is only an estimate: the temperature at which the order spreads across the finite sample that was simulated, or across one of its layers. Whether and where the real crystal orders would depend on its anisotropy and on quantum fluctuations, which are left out. The Curie–Weiss temperature is +44 K for these classical spins.", "In our tests this response put near neighbours' couplings up to about 4 meV too far in favour of the order that it started from. With couplings as weak as these, that can decide whether the order is stable, and raise its temperature and its magnons' energies and speeds."]}, "run_times": {"this_property": ["r²SCAN single point (24 atoms, 32 k-points, spin-polarised, light settings): 2.1 min on 16 vCPUs (Intel Xeon).", "r²SCAN single point with exchange couplings (24 atoms, 48 k-points, spin-polarised): 8.0 min on 32 vCPUs (Intel Xeon).", "UppASD, classical Heisenberg Monte Carlo temperature scan with the model's ground state (4 spins and 152 couplings per cell, supercells of some thousands of spins): 67 s on 16 vCPUs (AMD EPYC).", "Together these used 5.1 vCPU-hours."]}}